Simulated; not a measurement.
{"formula": "Ba3ThSe5S2", "space_group": "Imm2", "property": "point defect", "of": {"defect": "Th vacancy"}, "method": {"name": "HSE06 supercell at one k-point, with the atoms held where r²SCAN+rVV10 left them after a search in PBEsol, and corrected for its size", "program": "VASP 6.6.1, with our DFT code for the band gap and the permittivities, and pydefect 0.10.1 for the correction"}, "notes": ["Charges from +4 to −4 were calculated, in a supercell of 55 atoms whose images lie 11.7 Å apart. There, at one mean-value k-point, away from Γ, VASP relaxed 28 defect structures with PBEsol, and then, with r²SCAN+rVV10, the best at each charge that the defect held. A relaxation stops, often at its first step in the second functional, once it is predicted to gain under 4 meV more in the first or 8 meV in the second, and that gain is counted. One that runs out of steps may have up to 50 meV left. The size correction (after Kumagai and Oba) uses a static permittivity of 10.3 to 13.3 by axis.", "Only the nearest neighbours are listed, so longer bonds may be left out.", "The remaining notes are on the crystal's structure and ground state.", "The gap in r²SCAN+rVV10 is typically 20 to 30% too narrow, by our tests."], "caution": "Some of these results are doubtful; see the notes after them.", "structure": {"cell": {"a": 5.818, "b": 12.45, "c": 9.342}, "sites": [["Ba", "2a", 0, 0, 0], ["Ba", "4d", 0, 0.2625, 0.2986], ["Th", "2b", 0, 0.5, 0.92], ["Se", "2a", 0, 0, 0.3603], ["Se", "4d", 0, 0.2652, 0.9537], ["Se", "4d", 0, 0.4046, 0.6177], ["S", "4c", 0.3196, 0, 0.7088]], "relaxed_in": "r²SCAN+rVV10", "starting_structure": "a calculated one, made by putting other elements into a structure from the Materials Project or the Crystallography Open Database and relaxing it with the learned potential PET-OMat"}, "values": {"host_band_gap_eV": 2.48, "stable_charges": [4, 3, 2, 1, 0, -2, -4], "further_charges_may_be_stable": true, "transition_levels": [{"charges": "+4/+3", "above_valence_band_eV": 0.08, "below_conduction_band_eV": 2.4}, {"charges": "+3/+2", "above_valence_band_eV": 0.17, "below_conduction_band_eV": 2.31}, {"charges": "+2/+1", "above_valence_band_eV": 0.3, "below_conduction_band_eV": 2.18}, {"charges": "+1/0", "above_valence_band_eV": 0.65, "below_conduction_band_eV": 1.83}, {"charges": "0/-2", "above_valence_band_eV": 1.15, "below_conduction_band_eV": 1.33}, {"charges": "-2/-4", "above_valence_band_eV": 1.75, "below_conduction_band_eV": 0.73}]}, "ground_state": {"method": "r²SCAN+rVV10", "program": "our DFT code", "energy_above_hull_meV_per_atom": 33, "magnetic_order": "none"}, "notes_on_the_results": {"notes": ["VASP then ran HSE06 on nine of the defect's structures and on the perfect cell, with the atoms held. Those are the states that were stable in r²SCAN or might become so, and the hybrid hasn't tested any other charge. The valence-band top is the perfect cell's highest level, moved by r²SCAN's step from its k-point to the true top, and the gap of 2.5 eV is HSE06's by our DFT code. These values leave out spin–orbit coupling, which narrows the ground state's gap by 0.05 eV.", "As the Fermi level rises through the gap, the defect's charge goes from +4 to +3, then +2, then +1, then 0, then −2, then −4. (+4/+3) lies 0.08 eV above the valence-band top and 2.40 eV below the conduction-band bottom. (+3/+2) lies 0.17 eV above the valence-band top and 2.31 eV below the conduction-band bottom. (+2/+1) lies 0.30 eV above the valence-band top and 2.18 eV below the conduction-band bottom. (+1/0) lies 0.65 eV above the valence-band top and 1.83 eV below the conduction-band bottom. (0/−2) lies 1.15 eV above the valence-band top and 1.33 eV below the conduction-band bottom. It takes more than one electron at once, but there the charge −1 lies 0.03 eV higher, so near that a negative U isn't shown. (−2/−4) lies 1.75 eV above the valence-band top and 0.73 eV below the conduction-band bottom. It takes more than one electron at once (negative U), and there the charge −3 lies 0.13 eV higher.", "Counting from the valence-band top, the study from r²SCAN+rVV10's energies, in the same gap, has (+2/+1) at 0.34 eV; (+1/0) at 0.71 eV; (0/−1) at 0.93 eV; (−1/−2) at 1.20 eV; (−2/−3) at 1.65 eV; (−3/−4) at 1.74 eV.", "At a charge of 0, one Se atom nearby moves 1.8 Å towards the site, and then has 3 Se at 2.46 to 2.84 Å, and 5 atoms have between them formed 1 S–Se bond of 2.28 Å and 2 Se–Se bonds of 2.46 to 2.84 Å. At a charge of +1, with one unpaired electron and 57% of the atoms' spin on one Se and one S, one Se atom nearby moves 1.9 Å towards the site, and then has 3 Se at 2.42 to 2.82 Å, and 5 atoms have between them formed 1 S–Se bond of 2.24 Å and 2 Se–Se bonds of 2.42 to 2.82 Å. At a charge of −2, its 2 nearest S (at first 2.89 Å away) move about 0.15 Å outwards, and its 6 nearest Se (at first 2.94 to 3.06 Å away) move by up to 0.3 Å outwards and 0.4 Å inwards, and two Se have formed a bond of 2.41 Å. At a charge of +2, one Se atom nearby moves 1.9 Å towards the site, and then has 3 Se at 2.39 to 2.79 Å and 1 S at 2.78 Å, and 5 atoms have between them formed 1 S–Se bond of 2.19 Å and 2 Se–Se bonds of 2.39 to 2.79 Å. At a charge of +3, with one unpaired electron and 61% of the atoms' spin on two Se, one S atom nearby moves 2.4 Å, and then has 1 S at 2.03 Å and 1 Se at 2.19 Å, while one other S atom moves 2.0 Å, and 7 atoms have between them formed 2 S–Se bonds of 2.19 to 2.26 Å and 2 Se–Se bonds of 2.43 to 2.75 Å.", "That near the valence-band top, and at so high a charge, (+4/+3), (+3/+2) and (+2/+1) may not lie in the gap at all, given the error of the correction for the cell's size.", "The study in r²SCAN has these doubts, which the hybrid hasn't tested. Two or more of the vacancy's holes can bond the anions around it in many ways, and the search began from few of those. In our tests on cations' vacancies a wider one lowered some states by over 1 eV, and changed the stable charges of 25 of 38, mostly by adding a positive one low in the gap. So at the charges that hold that many holes the energy may be too high, and a stable charge or a level may be missing or wrong.", "The charges +3 and +2 are stable by 0.06 eV at most, which is within this method's error, so they may not all be stable. In the study in r²SCAN, the last electron at a charge of −4 is bound hardly more deeply, if at all, than one that traps itself in the perfect crystal, which gains 0.76 eV with its self-interaction avoided. So it may belong or pass to the host, and that charge may not be stable. HSE06 often makes so wide a gap too narrow, by a few tenths of an eV or, in the widest, by over 2 eV, so levels may lie further from one edge or both than is given, and one just inside the true gap may be missed."], "on_the_method": {"known_error": "This sort of defect wasn't checked systematically, but donors' levels deeper than 0.1 eV were 0.3 eV from measured ones on average, and anion vacancies' 0.5 eV."}}, "run_times": {"this_property": ["Our DFT code, r²SCAN single point, 2 runs (11 atoms): 14 s (32 k-points) and 29 s (135 k-points) on 4 vCPUs (Intel Xeon).", "Our DFT code, r²SCAN single point with band energies, 4 runs (11 atoms): from 14 s (32 k-points, bands at 17 k-points) to 38 s (32 k-points, bands at 57 k-points) on 4 vCPUs, summing to 93 s.", "Our DFT code, HSE06 single point with band energies (11 atoms, 32 k-points, bands at 2 k-points): 1.9 min on 16 vCPUs (Intel Xeon).", "Our DFT code, r²SCAN DFPT Γ-point phonons, permittivity and Born charges with their ground state (11 atoms, 45 k-points, further k-points of its own for the field's response): 35 s on 16 vCPUs (AMD EPYC).", "pydefect, finite-size charge corrections, 41 runs: 1 to 3 s each on 4 vCPUs, summing to 84 s.", "Its runs, timed or not, include those on the perfect crystal, and the semilocal search for the defect's structures."]}}